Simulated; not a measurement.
{"formula": "Ca2Ag2Si", "space_group": "Immm", "property": "optical response and colour of a metal", "method": {"name": "r²SCAN", "program": "dft", "known_error": "In our tests on 21 metals, its reflectance near 633 nm missed the measured one by 4 percentage points in the median, but by 19 to 28 in copper, TiN and AuAl₂, and in an earlier test by 38 in VN."}, "notes": ["The spectrum is that of independent particles, without local fields or spin–orbit coupling. The free electrons' damping isn't calculated, but taken as 0.1 eV. The transitions between bands are smeared by 0.1 eV, and their lifetimes, which would smooth peaks and dips, are left out.", "A reflectance is a flat surface's at normal incidence, and the colour is that of its mirror reflection in daylight. They and ε are means over polarisations. The film is free-standing and has that mean ε, and the sunlight is AM1.5G. The sphere is far smaller than the wavelength, and a value for a range is a mean over photon energy.", "r²SCAN puts the filled d bands of Ag too high, so any transitions from them begin too low, in a true metal by some tenths of an eV.", "The lowest plasmon is taken as the first energy at which ε₁ rises through zero with an ε₂ under 2, or under 5 if that zero is sharp. The strongest peak of energy loss can lie far higher. Over 8 eV ε₁ often grazes zero, so the plasmon can be many eV wide, and another zero could have counted. Its energy hasn't been tested against measurement."], "structure": {"cell": {"a": 4.505, "b": 5.631, "c": 8.924}, "sites": [["Ca", "4i", 0, 0, 0.3063], ["Ag", "4g", 0, 0.2553, 0], ["Si", "2b", 0, 0.5, 0.5]], "relaxed_in": "r²SCAN", "starting_structure": "a calculated one from the Alexandria database"}, "values": {"unscreened_plasma_energy_of_free_electrons_eV": 3.03, "least_unscreened_plasma_energy_over_polarisations_eV": 2.44, "polarisation_of_plasmon_and_onset": "along a", "lowest_plasmon_eV": 11.63, "interband_onset_eV": null, "reflectance_percent": {"450 nm": 55, "550 nm": 60, "633 nm": 62, "650 nm": 61}, "permittivity_at_633_nm": {"ε1": -7.2, "ε2": 25}, "interband_ε2": {"0.5 eV": 20, "0.75 eV": 20, "1 eV": 19, "1.25 eV": 25, "1.5 eV": 35, "2 eV": 23, "3 eV": 7.1, "5 eV": 5.0}, "plasmonic_quality_−ε1/ε2_at_633_nm": 0.29, "colour_CIELAB": {"L*": 82, "a*": -1, "b*": 5, "C*": 5}, "sunlight_absorbed_by_an_opaque_piece_percent": 44, "daylight_through_a_10_nm_film_percent": 26, "width_of_hyperbolic_range_eV": 0.0, "absorption_of_a_small_sphere_in_water_um2_per_um3": {"400 to 700 nm": 22, "700 to 1350 nm": 4.1}, "mean_interband_ε2_from_800_to_2500_nm": 23}, "ground_state": {"method": "r²SCAN", "program": "dft", "energy_above_hull_meV_per_atom": 71, "magnetic_order": "none"}, "notes_on_the_results": {"notes": ["The free electrons' plasma energy is 3.03 eV (3.5 along a, 2.4 along b and 3.1 along c). The plasmon is given for light polarised along a, where the crystal conducts best. That polarisation's ε₁ first rises through zero at 0.78 eV, but with an ε₂ of 13 that is too damped to count as a plasmon. The lowest zero that is sharp, or has little loss, is the plasmon at 11.63 eV.", "Up to 8 eV, the mean ε₂ of the transitions between bands has a local peak of 35 at 1.5 eV. For light polarised along a, the ε₂ of the transitions between bands is already over 1 at 0.3 eV, the lowest energy that is looked at, so no onset is given. A clear window, in which it stays under 1 just above the plasmon, is looked for only where the plasmon lies under 5 eV.", "At 633 nm, by axis, ε is −6.3 + 32i along a, −11 + 30i along b and −3.8 + 12i along c. Depending on the polarisation, it reflects 65% along a, 67% along b and 53% along c, a contrast of 15 points by the unrounded values.", "The absorption of a small sphere of it in water has no strong, clear peak between 0.5 and 5 eV, but rises to 82 μm² per μm³ by 5 eV. The sphere's plasmon needs ε₁ near −3.5 and a small ε₂.", "From 3.70 eV to 5.91 eV, ε₁ is negative for one polarisation and positive for another, and that is the widest of several such stretches. But to count as hyperbolic it has to be larger in size than ε₂ in both, and no such range is 0.05 eV wide. Within that stretch it comes nearest at 5.64 eV, where ε is −0.74 + 3.2i along a, −1.2 + 4.2i along b and 1.2 + 4.1i along c."]}, "run_times": {"this_property": ["r²SCAN single point with independent-particle optics (5 atoms, 576 k-points, 288-point k-mesh for the optics, 75 bands, k·p interpolation between the k-points): 50 s on 4 vCPUs (Intel Xeon)."]}}